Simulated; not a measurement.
{"formula": "GdRuIrSi2", "space_group": "I-4m2", "property": "Mössbauer parameters", "of": {"nucleus": "193Ir"}, "method": {"name": "r²SCAN", "program": "dft", "known_error": "These runs use the DFT code's usual PAW data, as the ground state did."}, "notes": ["The hyperfine field rests on the calculated magnetic order, leaves out its orbital and dipolar parts, which can be as large, and isn't given as a value. It has hardly been tested at this nucleus, and may be several times off.", "Spin–orbit coupling is left out, which can move the gradients at and beside Gd and Ir. In our tests it moved some heavy elements' by next to nothing, and Bi's in Bi₂Se₃ by over half.", "The gradients are those of the magnetic state, whose order, uneven filling of the orbitals or slight distortion can give a site a gradient or an asymmetry that the structure's symmetry forbids.", "The remaining notes are on the crystal's structure and ground state.", "r²SCAN can choose the wrong magnetic order in a metal."], "structure": {"cell": {"a": 4.126, "c": 9.769}, "sites": [["Gd", "2a", 0, 0, 0], ["Ru", "2c", 0, 0.5, 0.25], ["Ir", "2d", 0, 0.5, 0.75], ["Si", "4e", 0, 0, 0.3717]], "relaxed_in": "r²SCAN", "starting_structure": "a calculated one from the Open Quantum Materials Database"}, "values": {"sites": {"Ir": {"isomer_shift_mm_per_s": 0.16, "quadrupole_splitting_mm_per_s": 1.6, "Vzz_1e21_V_per_m2": 10.4, "asymmetry": 0, "Vzz_axis": "along c", "contact_hyperfine_field_T": null}}}, "ground_state": {"method": "r²SCAN", "program": "dft", "energy_above_hull_meV_per_atom": 0, "magnetic_order": "antiferromagnetic"}, "notes_on_the_results": {"notes": ["The parameters are for atoms at rest. Velocities are for the γ ray of 73 keV. The splitting has the sign of eQVzz, for the ground level's tabulated quadrupole moment Q of +751 mb (Stone, IAEA, INDC(NDS)-0833, 2021).", "At Ir the calculation gives a contact hyperfine field of size 4.5 T.", "By Löwdin's projections in the DFT code, Ir's d orbitals hold 8.08 electrons, and dxy + dx²−y² − (dxz + dyz)/2 − dz² is −0.13, with z along the axis of Vzz. These counts move charge from anions to cations, so they compare only between sites with like neighbours, and to about 0.03 electron. A positive imbalance makes Vzz more positive, but uneven p orbitals, which aren't counted, often outweigh it.", "The isomer shift is against Ir metal, from the density at the nucleus by a straight line that is fitted to the measured shifts of 7 sites. So few sites make the known error itself unsure, and five of them are complex ions, which we calculated in salts of our own choice."]}, "run_times": {"this_property": ["r²SCAN single point with electric field gradients (10 atoms, 2,688 k-points, spin-polarised): 2.2 min on 16 vCPUs (Intel Xeon).", "r²SCAN single point with electric field gradients on a coarser k-mesh as a check (10 atoms, 1,152 k-points, spin-polarised): 1.9 min on 16 vCPUs (Intel Xeon).", "r²SCAN single point (10 atoms, 576 k-points, spin-polarised): 50 s on 16 vCPUs (AMD EPYC).", "Together these used 79 vCPU-minutes."]}}